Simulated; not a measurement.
{"formula": "LaPd3Al2", "space_group": "Cmcm", "property": "orbital make-up of the electronic states", "method": {"name": "r²SCAN, with Löwdin's projections of the states", "program": "our DFT code", "known_error": "In our tests on 61 crystals, our DFT code and VASP agreed within 0.05 eV on a centre and 1 point on a share nine times in ten, but another choice of orbitals often changes a share by 10 to 60% of itself, and typically moves a centre by 0.1 eV, or by 0.3 for an early metal's d and 0.7 for a metal's p."}, "notes": ["Our DFT code projects the states on free atoms' orbitals, made orthogonal by Löwdin's method, and our own script averages over energy, so counts and shares are approximate.", "A shell's centre is the mean energy of the middle 80% of its filled states, over all its element's atoms, and its marks are the means around their 10% and 90% points. Its count includes its share of the bonds, so a formally empty shell has one too.", "Energies are from the Fermi level, and states are counted down to −12 eV, or −17 for La 5d and Al 3p. A shell may have gaps between its marks, so its centre is a mean and needn't be a level. Weight in a distant band can pull a mark far out, and the centre too.", "Densities of states are of both spins, and are converged to about 5%, except beside narrow peaks and in dips. Those at the Fermi level are averaged over about 0.1 eV, so beside a steep edge they take in its tail.", "The rest of the states lies in shells that aren't named, such as most elements' outer s, or in no orbital, as between the atoms. Most metals' empty p shells aren't projected on, so their neighbours' counts and shares take in part of that weight.", "The d shell of La is wide enough to take in part of the neighbours' states, so its weight in the filled states and at the Fermi level can be too high.", "The f shell of La is empty in the free atom, so its count is mixed in from other states, and its weight in the filled states and at the Fermi level depends much on the projection."], "caution": "The crystal's structure or ground state is in some doubt; see the notes after the results.", "values": {"filled_shells": {"La 5d": {"electrons_per_atom": 1.9, "centre_eV": -2.47, "lower_mark_eV": -5.6, "upper_mark_eV": -0.3}, "La 4f": {"electrons_per_atom": 0.2, "centre_eV": -2.14, "lower_mark_eV": -4.4, "upper_mark_eV": -0.2}, "Pd 4d": {"electrons_per_atom": 9.3, "centre_eV": -3.43, "lower_mark_eV": -4.9, "upper_mark_eV": -2.0}, "Al 3p": {"electrons_per_atom": 2.2, "centre_eV": -3.24, "lower_mark_eV": -6.4, "upper_mark_eV": -0.5}}, "states_at_the_fermi_level_per_eV_per_atom": 0.5, "mean_states_per_eV_per_atom_in_ranges_from_the_fermi_level": {"−1.5 to 0 eV": 0.43, "−0.3 to 0 eV": 0.45, "0 to 0.3 eV": 0.48, "0 to 1.5 eV": 0.5}, "shares_at_the_fermi_level_percent": {"Al 3p": 36, "La 5d": 25, "Pd 4d": 18, "La 4f": 3, "the rest": 18}, "states_at_the_fermi_level_per_eV_per_atom_of_its_element": {"La 5d": 0.75, "La 4f": 0.087, "Pd 4d": 0.18, "Al 3p": 0.53}}, "structure": {"cell": {"a": 10.104, "b": 8.291, "c": 5.405}, "sites": [["La", "4c", 0, 0.1887, 0.25], ["Pd", "4c", 0, 0.5429, 0.25], ["Pd", "8g", 0.1817, 0.7825, 0.25], ["Al", "8e", 0.2846, 0, 0]], "relaxed_in": "r²SCAN", "starting_structure": "a calculated one from the Alexandria database"}, "ground_state": {"method": "r²SCAN", "program": "our DFT code", "energy_above_hull_meV_per_atom": 10, "magnetic_order": "none"}, "notes_on_the_results": {"notes": ["Within 1.5 eV of the Fermi level the density of states, per eV and atom and averaged over about 0.1 eV, is highest (0.63) at +1.15 eV. Within 1.5 eV of the Fermi level it is lowest (0.34) at −0.55 eV.", "The remaining notes are on the crystal's structure and ground state.", "The crystal lies 10 meV per atom above another structure of this formula, one from OQMD in space group Pnma."]}, "run_times": {"this_property": ["Our DFT code, r²SCAN single point with density of states (12 atoms, 252 k-points, 1,200-point k-mesh for the density of states): 47 s on 16 vCPUs (Intel Xeon)."]}}